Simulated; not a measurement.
{"subject": "A step of wet etching: the Si–Si bond of SiH₂F–SiH₃, attacked in water by H₃O⁺ (hydrolysis), with 3 further water molecules", "context": "The cluster is a free molecule that stands for one site of silicon, with no lattice to hold it. The etchant is met in acid baths. Clusters and etchants are crossed systematically, so this needn't be a workable etch, and one step's rate isn't a film's etch rate.", "cluster_smiles": "F[SiH2:1][SiH3:2]", "etchant_smiles": "[OH3+:3]", "numbered_atoms": "1 is the centre, 2 leaves it, and 3 or an atom like it attacks. Protons on N, O, S and halogens are free to move, so the names are of the starting forms.", "total_charge": 1, "method": {"search": "A learned potential (OrbMol-v2), with a correction for the solvent that we fitted to DFT, searched at random for the complexes, intermediates and saddles, with protons passing directly or by way of the other molecules. It kept only paths on which the named etchant breaks the named bond, though a water may bind the centre too, and which leave the cluster's other bonds whole. So an attack by another of the molecules, on another bond or on a capping group may be faster. Most of that search ran on a quicker network that we taught to copy the potential, which then refined the lowest. All structures are closed shells, so no path by way of radicals, or of the solid's own electrons and holes, was searched.", "structures_and_vibrations": "B3LYP-D4 in PySCF, in a C-PCM continuum of water with SMD's radii (but at least 2 Å for metals), then converged the lowest candidates, followed each saddle downhill to both its ends by relaxations in short steps, and gave the vibrations, by differences of its forces. Its basis is def2-SVP on H to F, and def2-TZVP on heavier atoms without the main groups' f functions, with diffuse functions on N, chalcogens and halogens. Every structure, vibration and energy here is from DFT or beyond. ", "energies": "Final energies are single points by PySCF, in the def2-TZVPD basis with density fitting, in SMD's continuum of water at 25 °C, with SMD18's radii for Br and I and at least 2 Å for each metal. Elements past Kr have def2's scalar-relativistic core potentials, and there is no other relativity, no spin–orbit coupling and no counterpoise correction. The second continuum is C-PCM, with 1.2 times the van der Waals radii (1.32 Å for H, and at least 2.4 Å for metals) and no surface tensions. The values in a vacuum are on the same structures. There most ions with two or more negative charges don't bind their last electrons, which only the basis holds in. CCSD(T) is a composite estimate of its basis limit in a vacuum, with ωB97M-V's solvation energy added: Hartree–Fock in quadruple zeta, MP2's correlation extrapolated from triple and quadruple zeta (both by PySCF), and Psi4's DLPNO-CCSD(T) less its local MP2 in triple zeta, with its normal cut-offs, but for a tight one on pairs and looser ones on triples. The bases are jun-cc-pV(n+d)Z for H, B to F and Al to Cl, cc-pwCVnZ for the d block, and aug-cc-pwCVnZ less its highest diffuse shell for the heavier p block, with core potentials from Cu on. The d block's outer cores and the heavier p block's d shells are correlated, and other cores are frozen. On 14 small reactions of ours, the local approximation was 0.014 eV (0.6% of their mean size) from canonical CCSD(T) on average, and at most 0.04 eV (3%), and bound every complex a little too weakly.", "charges_and_bond_orders": "Charges, Wiberg's bond orders (both in intrinsic atomic orbitals) and frontier levels are ωB97M-V's in SMD. Atoms are numbered by their lines in that point's own structure, and angles are in degrees.", "free_energies": "A free energy adds to each method's energy the zero-point and thermal terms of a rigid rotor and harmonic oscillator, with Grimme's free-rotor entropy for soft modes, at 1 mol/L. Each state is the lowest arrangement that was found for it, with no symmetry number or entropy of conformers, so values are for one bond. Changes of conformer and of hydrogen bonds, the moves of protons away from an intermediate's centre or within the reactants' and products' complexes, and a metal's uptake of water are all taken to be fast.", "barriers_and_rates": "The barrier is the largest rise in free energy along the path, from the separate reactants, their complex, or any intermediate that is reached before that rise's top. B3LYP-D4, with estimated thermal terms, judges which minima off the path are so reached. But where such a minimum seemed deep enough to raise the barrier, and its way in lay within about 30 kJ/mol of that top, ωB97M-V at 25 °C settles it for all methods. Every method's barrier is along the path that is lowest by ωB97M-V, which needn't be its own lowest. Rates are Eyring's, with no tunnelling or recrossing. The continuum is that of pure water at 25 °C at every temperature, which is a rough stand-in for a hot or concentrated bath, and its own entropy is counted in the energy. Bringing molecules together costs a gas's entropy here, so a barrier from the separate reactants probably grows too fast with temperature, by roughly 15 kJ/mol in 100 K, and these rates give no reliable activation energy."}, "known_errors": "These calculations missed their check against measurements, in every method. On 31 measured rates of molecules in water, ωB97M-V's barriers are 13 kJ/mol (17%) off on average, which is over a hundredfold in rate. It orders 49 of 53 clearly different pairs of molecules' rates rightly, but its differences are about as far off as the measured ones are large. Against 19 etch rates of Si, Ge and their compounds, each taken as one site's barrier, it's 27 kJ/mol (30%) off, and orders only 16 of 21 clear pairs rightly, so it doesn't predict selectivities. Its 22 activation energies are 30 kJ/mol (51%) too low on average. No molecule tested an oxidation, fluoride's attack on Si, or any bond of Si or Ge but Si–O, and nothing tested HfO₂, ZrO₂, a low-k film or any III–V compound but AlN. For Si–Si and Si–H bonds, ωB97M-V's barriers are 4 kJ/mol (5%) off on average against five etch rates of silicon, in baths with no oxidant. H₃O⁺ has to stay beside the bond, and one of its own few waters attacks, so its barrier is probably higher than in a bath. Water's own path also runs in such a bath, so a barrier above water's doesn't mean that this etchant slows the step. In our own tests, three new searches in place of the one, with an earlier and less thorough way of following them up, moved 102 barriers by 4 kJ/mol (6%) on average, 13 of them by over 10, and by at most 26. Converging and vibrating the structures again in a triple-zeta basis on every atom moved 21 smaller cases' barriers by 1.2 kJ/mol (1.4%) on average, and by at most 4. The forces leave out the grid's response. Adding it, on a finer grid, moved 34 structures' free energies by 0.3 kJ/mol on average (0.4% of a typical barrier), and by at most 3.", "separate_reactants": {"about": "The zero of every level is the cluster alone at 1 mol/L, and the etchant together with its waters at 1 mol/L, each in the continuum.", "cluster": {"centre": "Si2", "centre's_charge": 0.93, "centre's_neighbours": [{"atoms": "Si2–Si3", "group": "SiH₃, which leaves", "length_ang": 2.348, "bond_order": 0.98, "charge": 0.37}, {"atoms": "Si2–F1", "group": "F", "length_ang": 1.64, "bond_order": 0.6, "charge": -0.6, "hydrogen_bonds_accepted": 0, "angle_from_the_leaving_atom": 109}, {"atoms": "Si2–H4", "group": "H", "length_ang": 1.483, "bond_order": 0.92, "charge": -0.16, "angle_from_the_leaving_atom": 113}, {"atoms": "Si2–H5", "group": "H", "length_ang": 1.483, "bond_order": 0.92, "charge": -0.16, "angle_from_the_leaving_atom": 113}], "highest_filled_eV": -10.294, "lowest_empty_eV": 0.876}, "etchant_with_its_waters": {"molecules": "H₃O⁺ + 3 H₂O", "highest_filled_eV": -12.24, "imaginary_modes_counted_as_real_per_cm": ["30i"]}}, "mechanism": "associative: the centre takes a new group, and the bond breaks afterwards", "lowest_path_found": [{"point": "the reactants' complex", "molecules": "Si₂H₅F + H₃O⁺ + 3 H₂O", "free_energy_at_25_C_kJ_per_mol": {"ωB97M-V": 34.4, "PBE0-D3(BJ)": 33.8, "r²SCAN-D4": 35.3, "LC-ωPBE-D3(BJ)": 34.1, "CCSD(T)": 38.8, "ωB97M-V in C-PCM": 42.8}, "energy_without_thermal_terms_by_ωB97M-V_kJ_per_mol": -23.9, "centre": "Si2", "centre's_charge": 0.9, "centre's_neighbours": [{"atoms": "Si2–Si3", "group": "SiH₃, which leaves", "length_ang": 2.353, "bond_order": 0.98, "charge": 0.36}, {"atoms": "Si2–F1", "group": "F", "length_ang": 1.655, "bond_order": 0.57, "charge": -0.61, "hydrogen_bonds_accepted": 0, "angle_from_the_leaving_atom": 104}, {"atoms": "Si2–H8", "group": "H", "length_ang": 1.479, "bond_order": 0.92, "charge": -0.16, "angle_from_the_leaving_atom": 115}, {"atoms": "Si2–H9", "group": "H", "length_ang": 1.478, "bond_order": 0.92, "charge": -0.16, "angle_from_the_leaving_atom": 116}]}, {"point": "held point 1", "what": "No lower saddle was found for this part, in which Si2–O5 forms. In its place this is the structure relaxed with Si2–O5 held apart, from which DFT falls to the bonded side when it's let go.", "force_left_on_that_bond_eV_per_ang": 0.09, "free_energy_at_25_C_kJ_per_mol": {"ωB97M-V": 53.7, "PBE0-D3(BJ)": 54.5, "r²SCAN-D4": 54.6, "LC-ωPBE-D3(BJ)": 55.4, "CCSD(T)": 56.1, "ωB97M-V in C-PCM": 67.5}, "energy_without_thermal_terms_by_ωB97M-V_kJ_per_mol": -3.7, "centre": "Si2", "centre's_charge": 0.91, "centre's_neighbours": [{"atoms": "Si2–Si3", "group": "SiH₃, which leaves", "length_ang": 2.355, "bond_order": 0.98, "charge": 0.36}, {"atoms": "Si2–F1", "group": "F", "length_ang": 1.645, "bond_order": 0.59, "charge": -0.6, "hydrogen_bonds_accepted": 0, "angle_from_the_leaving_atom": 107}, {"atoms": "Si2–O5", "group": "OH₂", "length_ang": 3.367, "bond_order": 0.03, "charge": -0.83, "hydrogen_bonds_accepted": 0, "angle_from_the_leaving_atom": 79}, {"atoms": "Si2–H8", "group": "H", "length_ang": 1.482, "bond_order": 0.92, "charge": -0.16, "angle_from_the_leaving_atom": 113}, {"atoms": "Si2–H9", "group": "H", "length_ang": 1.48, "bond_order": 0.92, "charge": -0.16, "angle_from_the_leaving_atom": 114}]}, {"point": "intermediate 1", "what": "an adduct", "molecules": "Si₂H₇OF + H₃O⁺ + 2 H₂O", "free_energy_at_25_C_kJ_per_mol": {"ωB97M-V": 48.4, "PBE0-D3(BJ)": 50.9, "r²SCAN-D4": 50.8, "LC-ωPBE-D3(BJ)": 51.4, "CCSD(T)": 55.0, "ωB97M-V in C-PCM": 60.6}, "energy_without_thermal_terms_by_ωB97M-V_kJ_per_mol": -17.0, "centre": "Si2", "centre's_charge": 0.9, "centre's_neighbours": [{"atoms": "Si2–Si3", "group": "SiH₃, which leaves", "length_ang": 2.348, "bond_order": 0.97, "charge": 0.35}, {"atoms": "Si2–F1", "group": "F", "length_ang": 1.677, "bond_order": 0.53, "charge": -0.64, "hydrogen_bonds_accepted": 0, "angle_from_the_leaving_atom": 103}, {"atoms": "Si2–O5", "group": "OH₂", "length_ang": 2.425, "bond_order": 0.17, "charge": -0.76, "hydrogen_bonds_accepted": 0, "angle_from_the_leaving_atom": 82}, {"atoms": "Si2–H8", "group": "H", "length_ang": 1.478, "bond_order": 0.92, "charge": -0.17, "angle_from_the_leaving_atom": 117}, {"atoms": "Si2–H9", "group": "H", "length_ang": 1.478, "bond_order": 0.92, "charge": -0.17, "angle_from_the_leaving_atom": 117}]}, {"point": "saddle 1", "what": "Between the two ends of its descents, Si2–Si3 breaks, H14 moves from O4 to Si3 and H17 moves from O5 to O7.", "unstable_mode_per_cm": "148i", "that_mode_mostly_changes": ["Si3–H14", "Si2–Si3"], "free_energy_at_25_C_kJ_per_mol": {"ωB97M-V": 154.5, "PBE0-D3(BJ)": 149.4, "r²SCAN-D4": 144.2, "LC-ωPBE-D3(BJ)": 164.0, "CCSD(T)": 169.7, "ωB97M-V in C-PCM": 176.9}, "energy_without_thermal_terms_by_ωB97M-V_kJ_per_mol": 89.7, "centre": "Si2", "centre's_charge": 1.3, "centre's_neighbours": [{"atoms": "Si2–Si3", "group": "SiH₃, which leaves", "length_ang": 2.887, "bond_order": 0.4, "charge": -0.08}, {"atoms": "Si2–F1", "group": "F", "length_ang": 1.669, "bond_order": 0.53, "charge": -0.63, "hydrogen_bonds_accepted": 0, "angle_from_the_leaving_atom": 166}, {"atoms": "Si2–O5", "group": "OH", "length_ang": 1.689, "bond_order": 0.66, "charge": -0.84, "hydrogen_bonds_accepted": 1, "angle_from_the_leaving_atom": 90}, {"atoms": "Si2–H8", "group": "H", "length_ang": 1.47, "bond_order": 0.87, "charge": -0.2, "angle_from_the_leaving_atom": 89}, {"atoms": "Si2–H9", "group": "H", "length_ang": 1.474, "bond_order": 0.85, "charge": -0.19, "angle_from_the_leaving_atom": 68}], "other_changing_bonds": [{"atoms": "Si3–H14", "length_ang": 2.169, "bond_order": 0.2}, {"atoms": "O4–H14", "length_ang": 1.052, "bond_order": 0.62}, {"atoms": "O5–H17", "length_ang": 1.46, "bond_order": 0.21}, {"atoms": "O7–H17", "length_ang": 1.048, "bond_order": 0.61}]}, {"point": "the products' complex", "molecules": "SiH₃OF + SiH₄ + H₃O⁺ + 2 H₂O", "energy_without_thermal_terms_by_ωB97M-V_kJ_per_mol": -116.3, "centre": "Si2", "centre's_charge": 1.46, "centre's_neighbours": [{"atoms": "Si2–Si3", "group": "SiH₄, which leaves", "length_ang": 4.088, "bond_order": 0, "charge": 0.58}, {"atoms": "Si2–F1", "group": "F", "length_ang": 1.624, "bond_order": 0.62, "charge": -0.59, "hydrogen_bonds_accepted": 0}, {"atoms": "Si2–O5", "group": "OH", "length_ang": 1.637, "bond_order": 0.77, "charge": -0.87, "hydrogen_bonds_accepted": 1}, {"atoms": "Si2–H8", "group": "H", "length_ang": 1.47, "bond_order": 0.9, "charge": -0.18}, {"atoms": "Si2–H9", "group": "H", "length_ang": 1.473, "bond_order": 0.89, "charge": -0.19}], "imaginary_modes_counted_as_real_per_cm": ["29i"]}], "barrier": {"range_over_the_methods_kJ_per_mol": 32.7, "that_range_as_percent_of_ωB97M-V's_barrier": 21, "by_ωB97M-V_it_runs": "from the separate reactants to saddle 1", "its_parts_by_ωB97M-V_kJ_per_mol": {"energy_in_a_vacuum": 214.6, "the_continuum": -124.9, "zero_point_energy": 8.4, "thermal_enthalpy": -6.3, "minus_T_times_entropy": 62.7}, "the_same_rise_by_the_structures'_B3LYP-D4_kJ_per_mol": 167.9}, "rates": [{"celsius": 25, "barrier_by_ωB97M-V_kJ_per_mol": 154.5, "log10_of_the_rate_per_second_with_1_mol_per_L_of_etchant": {"ωB97M-V": -14.3, "PBE0-D3(BJ)": -13.4, "r²SCAN-D4": -12.5, "LC-ωPBE-D3(BJ)": -15.9, "CCSD(T)": -16.9, "ωB97M-V in C-PCM": -18.2}, "log10_of_the_dilute_rate_constant_from_the_separate_reactants_by_ωB97M-V_L_per_mol_s": -14.3}, {"celsius": 80, "barrier_by_ωB97M-V_kJ_per_mol": 165.5, "log10_of_the_rate_per_second_with_1_mol_per_L_of_etchant": {"ωB97M-V": -11.6, "PBE0-D3(BJ)": -10.9, "r²SCAN-D4": -10.1, "LC-ωPBE-D3(BJ)": -13.0, "CCSD(T)": -13.9, "ωB97M-V in C-PCM": -14.9}}, {"celsius": 160, "barrier_by_ωB97M-V_kJ_per_mol": 181.5, "log10_of_the_rate_per_second_with_1_mol_per_L_of_etchant": {"ωB97M-V": -8.9, "PBE0-D3(BJ)": -8.3, "r²SCAN-D4": -7.7, "LC-ωPBE-D3(BJ)": -10.1, "CCSD(T)": -10.8, "ωB97M-V in C-PCM": -11.6}}], "another_path": {"mechanism": "direct: no adduct of the new group was found to lie on the path", "points": ["the reactants' complex", {"point": "saddle 2", "what": "Between the two ends of its descents, Si2–O5 forms, Si2–Si3 breaks, H14 moves from O4 to Si3 and H17 moves from O5 to O7.", "unstable_mode_per_cm": "128i", "that_mode_mostly_changes": ["Si2–Si3", "Si3–H14"], "free_energy_at_25_C_kJ_per_mol": {"ωB97M-V": 156.8, "PBE0-D3(BJ)": 152.5, "r²SCAN-D4": 146.4, "LC-ωPBE-D3(BJ)": 166.4, "CCSD(T)": 171.3, "ωB97M-V in C-PCM": 185.3}, "energy_without_thermal_terms_by_ωB97M-V_kJ_per_mol": 103.1, "centre": "Si2", "centre's_charge": 1.31, "centre's_neighbours": [{"atoms": "Si2–Si3", "group": "SiH₃, which leaves", "length_ang": 2.967, "bond_order": 0.35, "charge": -0.12}, {"atoms": "Si2–F1", "group": "F", "length_ang": 1.653, "bond_order": 0.55, "charge": -0.62, "hydrogen_bonds_accepted": 0, "angle_from_the_leaving_atom": 170}, {"atoms": "Si2–O5", "group": "OH", "length_ang": 1.696, "bond_order": 0.64, "charge": -0.8, "hydrogen_bonds_accepted": 1, "angle_from_the_leaving_atom": 90}, {"atoms": "Si2–H8", "group": "H", "length_ang": 1.468, "bond_order": 0.88, "charge": -0.19, "angle_from_the_leaving_atom": 86}, {"atoms": "Si2–H9", "group": "H", "length_ang": 1.471, "bond_order": 0.86, "charge": -0.18, "angle_from_the_leaving_atom": 69}], "other_changing_bonds": [{"atoms": "Si3–H14", "length_ang": 2.228, "bond_order": 0.18}, {"atoms": "O4–H14", "length_ang": 1.037, "bond_order": 0.65}, {"atoms": "O5–H17", "length_ang": 1.351, "bond_order": 0.28}, {"atoms": "O7–H17", "length_ang": 1.097, "bond_order": 0.53}], "other_imaginary_modes_counted_as_real_per_cm": ["64i"]}, "the products' complex"], "barrier_at_25_C_kJ_per_mol": {"ωB97M-V": 156.8, "PBE0-D3(BJ)": 152.5, "r²SCAN-D4": 146.4, "LC-ωPBE-D3(BJ)": 166.4, "CCSD(T)": 171.3, "ωB97M-V in C-PCM": 185.3}}, "net_reaction": {"about": "That bond's reaction with the neutral reagent, between separate molecules in the continuum with no explicit water, each at 1 mol/L but for water, which is pure. Against eight measured equilibria, ωB97M-V's net reactions are 28 kJ/mol (109%) too favourable for the four in which HF replaces a borate's OH, and 6 (47%) off on average for the rest.", "smiles": "F[SiH2][SiH3] + O >> O[SiH2]F + [SiH4]", "free_energy_at_25_C_kJ_per_mol": {"ωB97M-V": -121.2, "PBE0-D3(BJ)": -100.6, "r²SCAN-D4": -114.8, "LC-ωPBE-D3(BJ)": -107.1, "CCSD(T)": -116.6, "ωB97M-V in C-PCM": -125.6}, "energy_without_thermal_terms_by_ωB97M-V_kJ_per_mol": -107.8}, "other_saddles_or_held_points": {"about": "These are the structures' own B3LYP-D4 energies, with no thermal terms, above the reactants' complex. None is on the paths above.", "list": [{"between": ["intermediate 1", "an adduct"], "is_a_saddle": true, "energy_kJ_per_mol": 92.8, "changing_bonds_ang": ["O–H 1.15", "O–H 1.28"]}, {"between": ["the reactants' complex", "an adduct"], "is_a_saddle": true, "energy_kJ_per_mol": 96.9, "changing_bonds_ang": ["Si–O 1.86", "O–H 1.14", "O–H 1.30"]}, {"between": ["the products' complex", "an adduct"], "is_a_saddle": true, "energy_kJ_per_mol": 129.6, "changing_bonds_ang": ["Si–Si 3.25", "Si–H 2.37", "O–H 1.02"]}]}, "starts_in_the_search": 8944, "series": ["Si–SiH₃, with H or F on the centre, in which what changes is the number of F groups on the centre", "SiH₂F–SiH₃ with each etchant"], "structures_ang": {"the separate cluster": ["F 0.768 0.328 -2.106", "Si 0.997 -0.154 -0.556", "Si -1.007 0.138 0.632", "H 2.106 0.674 -0.023", "H 1.417 -1.574 -0.622", "H -2.090 -0.667 0.011", "H -0.794 -0.316 2.031", "H -1.397 1.571 0.634"], "the reactants' complex": ["F -0.138 -3.730 0.977", "Si 0.618 -2.302 0.621", "Si -0.550 -1.493 -1.254", "O 0.120 1.873 0.653", "O 1.983 0.099 0.307", "O -0.748 2.544 -1.672", "O -1.800 0.685 1.888", "H 2.021 -2.696 0.367", "H 0.472 -1.513 1.862", "H -1.862 -0.940 -0.826", "H -0.799 -2.627 -2.184", "H 0.204 -0.437 -1.973", "H -0.215 2.148 -0.276", "H -0.643 1.389 1.140", "H 0.879 1.208 0.524", "H 2.442 0.189 -0.545", "H 2.683 0.141 0.979", "H -0.377 3.381 -1.996", "H -0.490 1.881 -2.333", "H -2.353 0.196 1.255", "H -1.447 0.003 2.484"], "held point 1": ["F 2.318 0.556 -3.734", "Si 1.014 0.410 -2.743", "Si 1.656 1.235 -0.633", "O -1.755 1.218 1.523", "O -1.710 -0.347 -0.915", "O -0.147 -0.552 2.381", "O 0.065 -2.181 0.440", "H -0.062 1.203 -3.383", "H 0.675 -1.030 -2.754", "H 2.786 2.183 -0.822", "H 0.532 1.951 0.017", "H 2.105 0.124 0.242", "H -1.346 2.099 1.472", "H -1.802 0.266 -0.162", "H -2.570 1.332 2.040", "H -0.818 0.180 2.079", "H -1.137 -1.055 -0.564", "H -0.508 -0.998 3.169", "H -0.047 -1.250 1.623", "H 0.972 -2.253 0.098", "H -0.221 -3.091 0.627"], "intermediate 1": ["F 1.587 1.298 -3.790", "Si 0.591 0.626 -2.621", "Si 1.753 1.082 -0.633", "O -1.751 1.170 1.168", "O -0.961 -0.402 -1.067", "O -0.304 -0.477 2.458", "O 0.141 -2.300 0.738", "H -0.655 1.385 -2.857", "H 0.558 -0.781 -3.071", "H 3.016 1.820 -0.907", "H 0.923 1.912 0.280", "H 2.101 -0.180 0.071", "H -1.384 2.070 1.160", "H -1.340 0.194 -0.388", "H -2.674 1.259 1.460", "H -0.919 0.209 1.986", "H -0.596 -1.151 -0.551", "H -0.771 -0.830 3.238", "H -0.118 -1.257 1.804", "H 1.087 -2.489 0.614", "H -0.283 -3.158 0.907"], "saddle 1": ["F -3.514 1.448 0.682", "Si -1.850 1.321 0.732", "Si 1.001 1.774 0.680", "O 0.617 -1.259 1.487", "O -1.710 0.251 -0.568", "O 1.420 -2.338 -0.712", "O 0.043 -0.638 -2.121", "H -1.702 0.736 2.073", "H -1.508 2.730 0.472", "H 2.433 1.293 0.795", "H 0.978 2.916 1.663", "H 1.037 2.486 -0.649", "H -0.225 -1.657 1.782", "H 0.452 -0.256 1.213", "H 0.933 -1.755 0.647", "H -2.558 -0.031 -0.952", "H -0.646 -0.224 -1.449", "H 2.388 -2.300 -0.811", "H 1.171 -3.266 -0.865", "H 0.612 0.071 -2.474", "H 0.629 -1.303 -1.625"], "the products' complex": ["F 1.727 3.365 -1.192", "Si 1.161 1.884 -1.546", "Si -0.239 -1.956 -1.515", "O 1.369 -0.153 1.741", "O 0.376 1.288 -0.240", "O -1.268 -0.579 2.400", "O -2.037 0.927 0.604", "H 0.179 2.059 -2.626", "H 2.340 1.068 -1.883", "H -0.374 -3.288 -2.155", "H 0.648 -2.064 -0.333", "H 0.347 -1.006 -2.492", "H 1.862 -0.931 1.430", "H -0.288 -0.539 2.266", "H 1.948 0.281 2.389", "H 0.848 0.786 0.490", "H -1.150 1.149 0.160", "H -1.774 0.230 1.392", "H -1.518 -1.507 2.262", "H -1.577 -1.472 -1.097", "H -2.579 0.454 -0.054"], "saddle 2": ["F -2.654 1.761 -0.042", "Si -1.034 1.645 0.270", "Si 1.899 1.912 0.635", "O 0.848 -1.045 1.486", "O -0.770 0.414 -0.866", "O 0.627 -2.646 -0.411", "O -2.145 -1.549 -1.350", "H -1.065 1.253 1.684", "H -0.564 2.981 -0.127", "H 3.251 1.413 1.096", "H 1.727 3.138 1.499", "H 2.262 2.524 -0.697", "H 0.773 -1.708 0.655", "H 1.063 -0.086 1.156", "H 1.589 -1.335 2.052", "H 0.153 0.158 -1.031", "H -1.575 -0.635 -1.144", "H 1.282 -2.495 -1.113", "H -0.242 -2.552 -0.842", "H -2.853 -1.655 -0.684", "H -2.572 -1.492 -2.226"]}, "run_times": ["search by a learned potential (OrbMol-v2) plus a model of solvation, 2 runs (13 to 21 atoms): 310 to 1,143 s each on 16 vCPUs (AMD EPYC, Intel Xeon).", "convergence of saddles, with the descents to their ends, by B3LYP-D4 in C-PCM water, in PySCF, 5 runs (21 atoms): 338 to 1,461 s each on 8 vCPUs (AMD EPYC, Intel Xeon).", "relaxation of the lowest candidates by B3LYP-D4 in C-PCM water, in PySCF, 4 runs (21 atoms): 40 to 403 s each on 8 vCPUs (AMD EPYC, Intel Xeon).", "vibrations by B3LYP-D4 in C-PCM water, in PySCF, 6 runs (21 atoms): 246 to 459 s each on 16 vCPUs (AMD EPYC, Intel Xeon).", "def2-TZVPD single points in PySCF, in four functionals in SMD water, and in ωB97M-V also in C-PCM and a vacuum, 12 runs (3 to 21 atoms): 18 to 481 s each on 4 vCPUs (AMD EPYC).", "search by a learned potential (OrbMol-v2) plus a model of solvation, 4 runs (3 to 8 atoms): 10 to 99 s each on 4 vCPUs (AMD EPYC).", "relaxation of the lowest candidates by B3LYP-D4 in C-PCM water, in PySCF, 5 runs (3 to 13 atoms): 15 to 107 s each on 4 vCPUs (AMD EPYC, Intel Xeon).", "vibrations by B3LYP-D4 in C-PCM water, in PySCF, 5 runs (3 to 13 atoms): 7 to 149 s each on 4 vCPUs (AMD EPYC, Intel Xeon)."]}